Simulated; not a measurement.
{"formula": "Y2Mg2Fe", "space_group": "I4/mmm", "property": "altermagnetism and spin splitting", "method": {"name": "r²SCAN", "program": "dft", "known_error": "Its classing of a given order agreed with a second analysis for all 137 antiferromagnets in our tests, so it is as sure as the calculated order and structure."}, "notes": ["The remaining notes are on the crystal's structure and ground state.", "r²SCAN puts the magnetic metals Cr, Fe and Co too low in energy beside many of their compounds, so one that has been made can seem unstable, most of all where that element is among its competing phases.", "r²SCAN can give a metal moments that are too large, or that the real one lacks, and can choose the wrong order."], "structure": {"cell": {"a": 3.452, "c": 20.279}, "sites": [["Y", "4e", 0, 0, 0.4148], ["Mg", "4e", 0, 0, 0.2034], ["Fe", "2a", 0, 0, 0]], "relaxed_in": "r²SCAN", "starting_structure": "a guess, made by putting other elements into a known structure and scaling its cell"}, "values": {"is_altermagnet": false, "largest_spin_moment_within_a_sphere_μB": 2.66}, "ground_state": {"method": "r²SCAN", "program": "dft", "energy_above_hull_meV_per_atom": 112, "magnetic_order": "antiferromagnetic"}, "notes_on_the_results": {"notes": ["In the calculated order, spins are parallel out to 10.36 Å, and opposed in all of the Fe–Fe pairs at 10.43 Å and in none at 10.92 Å. The real crystal's pattern can be another.", "It isn't an altermagnet, since a translation takes one spin's atoms to the other's, which makes the two spins' bands the same at every k-point. None of the orders that were searched is one."]}}